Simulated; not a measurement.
{"title": "C₂H₅* → H* + C₂H₄(g), at a threefold atom at the trench's edge and the dimer atom that it bears (Ga–C₂H₅ and bare As) on GaAs(001)-β2(2×4)", "sort": "β-hydride elimination", "process": "epitaxy on GaAs from the vapour, or its doping, pretreatment or contamination", "equation": "C₂H₅* → H* + C₂H₄(g)", "surface": "GaAs(001)-β2(2×4): two As dimers on top and one in a trench. It is clean but for the reacting site. The site is a threefold atom at the trench's edge and the dimer atom that it bears (Ga and As), of which the first bears C₂H₅ and the second nothing. In the equation, * marks a group on the surface.", "series": [{"series": "β-hydride elimination, as the site changes (reaction: C₂H₅* → H* + C₂H₄(g); crystal: GaAs; face: (001)-β2(2×4); cover of the other sites: none; other atom's group: nothing)", "what_changes": "the site", "here": "at a threefold atom at the trench's edge and the dimer atom that it bears (Ga–C₂H₅ and bare As)"}, {"series": "β-hydride elimination, as the reaction changes (crystal: GaAs; face: (001)-β2(2×4); cover of the other sites: none; site: a threefold atom at the trench's edge and the dimer atom that it bears; other atom's group: nothing)", "what_changes": "the reaction", "here": "C₂H₅* → H* + C₂H₄(g), at a threefold atom at the trench's edge and the dimer atom that it bears (Ga–C₂H₅ and bare As)"}, {"series": "β-hydride elimination, as the crystal changes (reaction: C₂H₅* → H* + C₂H₄(g); face: (001)-β2(2×4); cover of the other sites: none; site: a threefold atom at the trench's edge and the dimer atom that it bears; other atom's group: nothing)", "what_changes": "the crystal", "here": "GaAs, at a threefold atom at the trench's edge and the dimer atom that it bears (Ga–C₂H₅ and bare As)"}], "method": {"slab": "The slab has 7 atomic layers, and was built at the bulk's r²SCAN+rVV10 lattice constants. Its lowest two layers are held, as is the underside's ending of H on three dangling bonds in four. The top's reconstruction and cover were chosen, and weren't tested against others. For this record DFT relaxed all but the 56 held atoms of the slab's 131 (Ga₄₄As₅₆C₂H₂₉), in a periodic cell of 15.97 by 15.97 Å at 90° (2.55 nm²) that is 25 Å high.", "dft": "Plane-wave PAW DFT in our DFT code, with a cutoff of 510 eV (around which the plane waves fade out), the single k-point (0.25, 0.25), Gaussian smearing of 0.02 eV and a dipole correction. Each gas is one molecule in a box, at the same cutoff. Structures were converged on r²SCAN+rVV10's own forces, to 0.03 eV/Å unless a doubt says otherwise, by our optimiser, in which a learned potential only chooses the next point. Each energy is then a single point with a search for lower electronic states, magnetic ones included. The values in HSE06-D3(BJ), rev-vdW-DF2 and RPBE are such single points on r²SCAN+rVV10's structures, and not those methods' own minima or saddles. RPBE has no dispersion term, so can put a state that dispersion binds, as it does a large adsorbed molecule, far too high. The values on a finer k-mesh are single points on the same structures.", "search": "Paths were searched with the potential PET-MAD (PET-MAD-S 1.6, learned from r²SCAN without spin), with D3(BJ) added. From 4 choices of reacting atoms it relaxed 96 poses with the bonds half made, tried to climb from 12 of them to saddles, and drove the bonds from 10 other starts, and found 8 paths, repeats included. The choices were of these sorts: the group's β H atom goes to the Ga atom that bore the alkyl; the group's β H atom goes to a surface As atom that is bonded to its site; the group's β H atom goes to a surface Ga atom that is two bonds from its site. 3 of the lowest paths were then tried in DFT. The record gives one that runs downhill from the gas if there is one, and otherwise the lowest, preferring those without side reactions. Each saddle has a negative curvature in DFT, and was followed down on both sides. A lower path, or another reaction altogether, may exist.", "zero_point_terms": "They are harmonic, from the vibrations of 13 atoms at and around the reacting bonds, with all the others held. Each is for r²SCAN+rVV10's own states, and needn't suit a method whose value is between others.", "warnings": "The optimiser's points go through the program's interface for dynamics, which can warn of a trajectory's energy whenever the search jumps to an unrelated structure. A real change of electronic state at a given structure shows against its single point, and is then listed as a doubt."}, "known_errors": ["Too few measurements were found to check this sort of step. Against 2 barriers to ethylene's leaving from ethyl groups on Si(001), with and without Ge, with zero-point terms added and the lowest of our mechanisms for each, r²SCAN+rVV10 was off by 0.06 eV on average (3% of their mean size), and too high in 1. On the same structures the error was 0.17 eV (9%) in HSE06-D3(BJ), 0.16 eV (8%) in rev-vdW-DF2, 0.59 eV (31%) in RPBE. Both references rest on desorption peaks with an assumed prefactor, and are uncertain by about 15%.", "In 94 random steps of this kind, a second search with two to four times the tries found a path more than 0.1 eV lower, or one with no barrier, in 6, where barriers averaged 1.0 eV. Six slower ones hadn't ended, and neither search can find a mechanism that wasn't among its routes.", "On our structures, mostly of non-metals, VASP's single points repeated 133 of r²SCAN+rVV10's barriers to 0.008 eV on average (1% of their mean size), and 159 reaction energies to 0.012 eV (1%). A finer k-mesh moved such values by under 0.01 eV on average (under 1%), and by 0.17 eV at most.", "Energies are electronic ones, extrapolated to no smearing, with no zero-point, thermal or entropy terms and no spin–orbit coupling. They hold for this slab and coverage, and the slab's size wasn't varied for this case."], "reacting_bonds": {"site_and_mechanism": "the group's β H atom goes to a surface As atom that is bonded to its site", "bonds_to_form": ["H128–As4"], "bonds_to_break": ["C126–H128"], "bonds_free_to_break_or_stay": ["Ga14–C126", "Ga14–C125"]}, "outcome": "One saddle was found on the path. The path's largest rise is from the surface before the step to the products apart.", "values": [{"quantity": "barrier", "definition": "The energy of the saddle less that of the surface before the step.", "eV": {"r²SCAN+rVV10": 1.48, "HSE06-D3(BJ)": 1.54, "rev-vdW-DF2": 1.52, "RPBE": 1.51, "r²SCAN+rVV10 on a finer k-mesh": 1.48}, "agreement": "The slab's 3 methods with dispersion span 0.06 eV, or 4% of r²SCAN+rVV10's value.", "zero_point_term_to_add_eV": {"r²SCAN+rVV10": -0.19}}, {"quantity": "reverse barrier", "definition": "The energy of the saddle less that of the path's end.", "eV": {"r²SCAN+rVV10": 0.41, "HSE06-D3(BJ)": 0.44, "rev-vdW-DF2": 0.36, "RPBE": 0.35, "r²SCAN+rVV10 on a finer k-mesh": 0.42}, "agreement": "The slab's 3 methods with dispersion span 0.08 eV, or 20% of r²SCAN+rVV10's value.", "zero_point_term_to_add_eV": {"r²SCAN+rVV10": -0.03}}, {"quantity": "largest rise", "definition": "Each method's own largest rise from one state to a later one, between the reactants and the products, among the states that it calculated. In r²SCAN+rVV10 it's from the surface before the step to the products apart.", "eV": {"r²SCAN+rVV10": 1.64, "HSE06-D3(BJ)": 1.72, "rev-vdW-DF2": 1.52, "RPBE": 1.51, "r²SCAN+rVV10 on a finer k-mesh": 1.64}, "agreement": "The slab's 3 methods with dispersion span 0.20 eV, or 12% of r²SCAN+rVV10's value.", "zero_point_term_to_add_eV": {"r²SCAN+rVV10": -0.17}}, {"quantity": "reaction energy", "definition": "The energy of the products apart less that of the surface before the step. It's negative where the step releases energy. The surface after was relaxed from this path's end, and may not be in its lowest form.", "eV": {"r²SCAN+rVV10": 1.64, "HSE06-D3(BJ)": 1.72, "rev-vdW-DF2": 1.44, "RPBE": 1.05, "r²SCAN+rVV10 on a finer k-mesh": 1.64}, "agreement": "The slab's 3 methods with dispersion agree on the sign, and span 0.28 eV, or 17% of r²SCAN+rVV10's value. RPBE, without dispersion, has the same sign as r²SCAN+rVV10.", "zero_point_term_to_add_eV": {"r²SCAN+rVV10": -0.17}}, {"quantity": "reaction energy before anything leaves", "definition": "The energy of the path's end less that of the surface before the step.", "eV": {"r²SCAN+rVV10": 1.07, "HSE06-D3(BJ)": 1.1, "rev-vdW-DF2": 1.17, "RPBE": 1.16, "r²SCAN+rVV10 on a finer k-mesh": 1.07}, "agreement": "The slab's 3 methods with dispersion agree on the sign, and span 0.10 eV, or 9% of r²SCAN+rVV10's value. RPBE, without dispersion, has the same sign as r²SCAN+rVV10.", "zero_point_term_to_add_eV": {"r²SCAN+rVV10": -0.16}}, {"quantity": "desorption energy of what leaves", "definition": "The energy of the products apart less that of the path's end. It includes the surface's relaxation afterwards, and no barrier to it was searched for.", "eV": {"r²SCAN+rVV10": 0.57, "HSE06-D3(BJ)": 0.62, "rev-vdW-DF2": 0.28, "RPBE": -0.11, "r²SCAN+rVV10 on a finer k-mesh": 0.57}, "agreement": "The slab's 3 methods with dispersion agree on the sign, and span 0.34 eV, or 60% of r²SCAN+rVV10's value. RPBE, without dispersion, has the opposite sign to r²SCAN+rVV10.", "zero_point_term_to_add_eV": {"r²SCAN+rVV10": 0.0}}], "rate_constants": {"about": "log₁₀ of rates in s⁻¹ over one saddle at one site, by harmonic transition-state theory. Each takes its method's energies, and r²SCAN+rVV10's quantum vibrations of the atoms that the zero-point terms cover, with those under 50 cm⁻¹ raised to that. The spread is that of the methods with dispersion. It isn't the whole error, since tunnelling, other paths, anharmonic motion and the other atoms' entropy are left out. None is given where a barrier is too low for the theory, or from a molecule that the method binds by under 3kT. They haven't been checked against measurements, and aren't rates of growth or etching.", "tables": [{"of": "From the surface before the step over the saddle. The products lie above this saddle, so the whole step can be far slower.", "rates": [{"celsius": 400, "log10_per_second": {"r²SCAN+rVV10": 3.0, "HSE06-D3(BJ)": 2.6, "rev-vdW-DF2": 2.7, "RPBE": 2.8}, "spread_in_decades": 0.4}, {"celsius": 550, "log10_per_second": {"r²SCAN+rVV10": 4.8, "HSE06-D3(BJ)": 4.5, "rev-vdW-DF2": 4.6, "RPBE": 4.7}, "spread_in_decades": 0.3}, {"celsius": 700, "log10_per_second": {"r²SCAN+rVV10": 6.1, "HSE06-D3(BJ)": 5.8, "rev-vdW-DF2": 5.9, "RPBE": 6.0}, "spread_in_decades": 0.3}]}, {"of": "Backwards from the path's end over the saddle. The molecule can desorb instead, so this doesn't rank gases by how readily they react.", "rates": [{"celsius": 400, "log10_per_second": {"r²SCAN+rVV10": 9.6, "HSE06-D3(BJ)": 9.4, "rev-vdW-DF2": 10.0, "RPBE": null}, "spread_in_decades": 0.6}, {"celsius": 550, "log10_per_second": {"r²SCAN+rVV10": 10.1, "HSE06-D3(BJ)": 10.0, "rev-vdW-DF2": 10.4, "RPBE": null}, "spread_in_decades": 0.4}, {"celsius": 700, "log10_per_second": {"r²SCAN+rVV10": 10.5, "HSE06-D3(BJ)": 10.4, "rev-vdW-DF2": 10.8, "RPBE": null}, "spread_in_decades": 0.4}]}]}, "states": {"about": "All of these are r²SCAN+rVV10's, unless a key names another method. An atom's number is its place in the cell, and a bonded neighbour is any atom within about 1.3 times the sum of the covalent radii, which at a saddle can be a mere contact. Energies count from the surface before the step, with any arriving gas far away. An imaginary wavenumber is from DFT's curvature along a direction that the optimiser's model gave, so its size is a lower limit. Stiff vibrations are the harmonic ones above 1300 cm⁻¹, of the atoms around the reacting bonds alone. Bader's charges are left out where their basins were doubtful, and on a slab with covalent bonds between like atoms, where their signs can mislead. Löwdin's are on another scale, and are too positive by the electrons that their orbitals miss, as their mean shows. Atoms' moments are Hirshfeld's. A slab's gap and edges are those of the whole thin slab at its k-points, surface states and underside included, so they aren't the material's own. Those points omit Γ, so they can overstate even the slab's gap, and serve only to compare states. Where a molecule has no bound empty level, its LUMO is a state of its box. The dipole is the whole cell's, and is positive where its positive end is on top.", "in_order": [{"state": "the surface before the step", "is": "a minimum", "energy_eV": 0.0, "lengths_Å": {"H128–As4": 3.91, "C126–H128": 1.09, "Ga14–C126": 2.92, "Ga14–C125": 1.97}, "bonded_neighbours_Å": {"As4": "As6 2.46, Ga13 2.48, Ga14 2.50", "Ga14": "C125 1.97, As31 2.47, As4 2.50, As27 2.51", "C125": "H131 1.09, H130 1.10, C126 1.52, Ga14 1.97", "C126": "H128 1.09, H127 1.09, H129 1.09, C125 1.52", "H128": "C126 1.09"}, "loewdin_charges_e": {"As4": 0.08, "Ga14": 0.28, "C125": -0.51, "C126": -0.43, "H128": 0.19, "mean of all atoms": 0.03}, "moments_muB": {"cell": 1.0, "As4": 0.57}, "gap_eV": {"r²SCAN+rVV10": 0.43, "HSE06-D3(BJ)": 0.82}, "band_edges_from_the_vacuum_eV": {"r²SCAN+rVV10": {"highest_filled": -5.24, "lowest_empty": -4.81}, "HSE06-D3(BJ)": {"highest_filled": -5.44, "lowest_empty": -4.62}}, "dipole_e_Å": -0.69}, {"state": "the path's start", "is": "a minimum", "energy_eV": 0.0, "lengths_Å": {"H128–As4": 3.94, "C126–H128": 1.09, "Ga14–C126": 2.93, "Ga14–C125": 1.97}}, {"state": "the saddle", "is": "a saddle", "energy_eV": 1.48, "lengths_Å": {"H128–As4": 1.61, "C126–H128": 1.79, "Ga14–C126": 2.91, "Ga14–C125": 2.05}, "angles_deg": {"C126–H128–As4": 136}, "imaginary_wavenumber_per_cm": 698, "stiff_vibrations_per_cm": [1439, 1474, 1543, 3039, 3102, 3122, 3216], "bonded_neighbours_Å": {"As4": "H128 1.61, Ga14 2.47, Ga13 2.50, As6 2.47", "Ga14": "C125 2.05, As31 2.45, As4 2.47, As27 2.51", "C125": "H131 1.09, H130 1.09, C126 1.46, Ga14 2.05", "C126": "H127 1.08, H129 1.08, C125 1.46", "H128": "As4 1.61"}, "loewdin_charges_e": {"As4": 0.09, "Ga14": 0.26, "C125": -0.5, "C126": -0.29, "H128": 0.06, "mean of all atoms": 0.03}, "moments_muB": {"cell": 1.0, "C126": 0.45, "As4": 0.16}, "gap_eV": {"r²SCAN+rVV10": 1.18, "HSE06-D3(BJ)": 1.61}, "dipole_e_Å": -0.54}, {"state": "the path's end", "is": "a minimum", "energy_eV": 1.07, "lengths_Å": {"H128–As4": 1.51, "C126–H128": 4.1, "Ga14–C126": 2.84, "Ga14–C125": 2.04}, "stiff_vibrations_per_cm": [1435, 1475, 2185, 3031, 3093, 3133, 3233], "bonded_neighbours_Å": {"As4": "H128 1.51, As6 2.49, Ga13 2.50, Ga14 2.51", "Ga14": "C125 2.04, As31 2.47, As27 2.50, As4 2.51", "C125": "H131 1.09, H130 1.09, C126 1.44, Ga14 2.04", "C126": "H127 1.08, H129 1.08, C125 1.44", "H128": "As4 1.51"}, "loewdin_charges_e": {"As4": 0.15, "Ga14": 0.27, "C125": -0.47, "C126": -0.3, "H128": 0.04, "mean of all atoms": 0.03}, "moments_muB": {"cell": 1.0, "C126": 0.59}, "gap_eV": {"r²SCAN+rVV10": 1.01, "HSE06-D3(BJ)": 1.46}, "dipole_e_Å": -0.59}, {"state": "the surface after the step", "is": "a minimum", "lengths_Å": {"H128–As4": 1.51}, "stiff_vibrations_per_cm": [2193], "bonded_neighbours_Å": {"As4": "H128 1.51, As6 2.48, Ga13 2.52, Ga14 2.53", "Ga14": "As31 2.48, As4 2.53, As27 2.53", "H128": "As4 1.51"}, "loewdin_charges_e": {"As4": 0.16, "Ga14": 0.05, "H128": 0.05, "mean of all atoms": 0.03}, "moments_muB": {"cell": 1.0, "Ga14": 0.48}, "gap_eV": {"r²SCAN+rVV10": 0.85, "HSE06-D3(BJ)": 1.13}, "band_edges_from_the_vacuum_eV": {"r²SCAN+rVV10": {"highest_filled": -4.89, "lowest_empty": -4.04}, "HSE06-D3(BJ)": {"highest_filled": -4.99, "lowest_empty": -3.85}}, "dipole_e_Å": -0.64}, {"state": "the leaving gas", "is": "a molecule of C₂H₄", "stiff_vibrations_per_cm": [1384, 1471, 1683, 3124, 3138, 3196, 3225], "bonded_neighbours_Å": {"C125": "H130 1.08, H131 1.08, C126 1.32", "C126": "H129 1.08, H127 1.08, C125 1.32"}, "loewdin_charges_e": {"C125": -0.29, "C126": -0.29, "mean of all atoms": 0.04}, "homo_lumo_gap_eV": {"r²SCAN+rVV10": 6.24, "HSE06-D3(BJ)": 7.1}}]}, "structures": {"about": "Positions in Å of the reacting groups and the atoms that hold them, with the vacuum along +z. The slab is periodic in its plane, so two bonded atoms may be printed a cell apart. The minima and saddles are r²SCAN+rVV10's.", "the path's start": "As4 8.06 6.82 15.21; As6 8.03 9.25 15.57; Ga13 5.96 6.17 14.05; Ga14 10.19 6.12 14.11; As27 10.07 4.00 12.77; As31 10.14 7.95 12.44; C125 11.81 6.06 15.23; C126 11.88 4.81 16.10; H127 12.78 4.80 16.71; H128 11.02 4.75 16.78; H129 11.89 3.90 15.50; H130 12.67 6.11 14.55; H131 11.83 6.97 15.83", "the saddle": "As4 7.97 6.83 15.24; As6 8.03 9.28 15.59; Ga13 5.88 6.14 14.07; Ga14 10.03 6.14 14.08; As27 10.08 4.01 12.77; As31 10.18 7.96 12.45; C125 11.28 6.06 15.71; C126 10.51 6.07 16.94; H127 10.49 6.96 17.56; H128 8.79 6.36 16.54; H129 10.26 5.14 17.44; H130 11.84 5.14 15.55; H131 11.94 6.92 15.60", "the path's end": "As4 8.05 6.82 15.20; As6 8.03 9.28 15.59; Ga13 5.94 6.16 14.03; Ga14 10.19 6.09 14.09; As27 10.07 3.99 12.76; As31 10.15 7.95 12.45; C125 11.77 5.96 15.37; C126 11.70 4.69 16.04; H127 11.08 4.55 16.92; H128 8.01 6.38 16.65; H129 12.18 3.82 15.62; H130 12.64 6.09 14.73; H131 11.65 6.83 16.02"}, "run_times": ["relaxations with the learned potential PET-MAD and D3(BJ) (131 atoms): 43 s on 8 vCPUs (Intel Xeon).", "search for the step's paths with the learned potential PET-MAD and D3(BJ) (131 atoms): 3,258 s on 16 vCPUs (AMD EPYC).", "r²SCAN+rVV10 relaxation in our DFT code, with the learned potential PET-MAD choosing the steps (131 atoms): 1,567 s on 16 vCPUs (Intel Xeon).", "r²SCAN+rVV10 single point in our DFT code, with a search for lower electronic states, 6 runs (125 to 131 atoms): 285 to 784 s each on 16 vCPUs (AMD EPYC, Intel Xeon).", "a run of our DFT code that needed more memory, 7 runs (125 to 131 atoms): 364 to 1,173 s each on 16 vCPUs (AMD EPYC, Intel Xeon).", "r²SCAN+rVV10 search for saddles and their ends in our DFT code, with the learned potential PET-MAD choosing the steps (131 atoms): 17,174 s on 32 vCPUs (Intel Xeon).", "r²SCAN+rVV10 relaxation in our DFT code, with the learned potential PET-MAD choosing the steps, 2 runs (125 to 131 atoms): 436 to 815 s each on 32 vCPUs (AMD EPYC, Intel Xeon).", "r²SCAN+rVV10 relaxation of a molecule in our DFT code, with the learned potential PET-MAD choosing the steps (6 atoms): 23 s on 8 vCPUs (Intel Xeon).", "r²SCAN+rVV10 single point of a molecule in our DFT code, with a search for lower electronic states, 2 runs (6 atoms): 32 to 37 s each on 8 vCPUs (Intel Xeon).", "rev-vdW-DF2 single point of a molecule in our DFT code, with a search for lower electronic states (6 atoms): 17 s on 8 vCPUs (Intel Xeon).", "RPBE single point of a molecule in our DFT code, with a search for lower electronic states (6 atoms): 10 s on 8 vCPUs (Intel Xeon).", "HSE06-D3(BJ) single point of a molecule in our DFT code, with a search for lower electronic states (6 atoms): 17 s on 8 vCPUs (Intel Xeon).", "rev-vdW-DF2 single point in our DFT code, with a search for lower electronic states (131 atoms): 270 s on 16 vCPUs (AMD EPYC).", "RPBE single point in our DFT code, with a search for lower electronic states (131 atoms): 217 s on 16 vCPUs (AMD EPYC).", "HSE06-D3(BJ) single point in our DFT code, with a search for lower electronic states (131 atoms): 2,378 s on 32 vCPUs (Intel Xeon).", "r²SCAN+rVV10 single point in our DFT code, with a search for lower electronic states (131 atoms): 890 s on 60 vCPUs (AMD EPYC).", "rev-vdW-DF2 single points on 3 structures in our DFT code, with a search for lower electronic states (131 atoms): 873 s on 16 vCPUs (Intel Xeon).", "RPBE single points on 3 structures in our DFT code, with a search for lower electronic states (131 atoms): 1,151 s on 16 vCPUs (Intel Xeon).", "HSE06-D3(BJ) single points on 3 structures in our DFT code, with a search for lower electronic states (131 atoms): 3,860 s on 32 vCPUs (Intel Xeon).", "r²SCAN+rVV10 single points on 3 structures in our DFT code, with a search for lower electronic states (131 atoms): 1,992 s on 60 vCPUs (AMD EPYC).", "r²SCAN+rVV10 force constants by finite differences in our DFT code, 4 runs (125 to 131 atoms): 1,309 to 4,303 s each on 32 vCPUs (AMD EPYC, Intel Xeon).", "r²SCAN+rVV10 force constants by finite differences in our DFT code (6 atoms): 115 s on 8 vCPUs (Intel Xeon)."]}